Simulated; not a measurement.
{"formula": "Ti3Pd4As4", "space_group": "Pm", "property": "electric field gradients and quadrupole couplings", "method": {"name": "r²SCAN", "program": "dft", "known_error": "In our tests on 74 crystals, 83 quadrupole couplings of various elements lay typically 10% from the measured ones, and within 25% four times in five, though small ones can be far off."}, "notes": ["The gradients are for atoms at rest. Vzz is the tensor's principal value of largest size. A coupling is the size of eQVzz/h, for the isotope's tabulated quadrupole moment Q (Stone, IAEA, INDC(NDS)-0833, 2021). A site's number counts its element's sites in the structure's order."], "caution": "Some of these results are doubtful; see the notes after them.", "structure": {"cell": {"a": 6.366, "b": 3.818, "c": 7.55, "beta": 91.03}, "sites": [["Ti", "1a", 0, 0, 0], ["Ti", "1a", 0.4962, 0, 0.1286], ["Ti", "1b", 0.5817, 0.5, 0.5046], ["Pd", "1a", 0.4037, 0, 0.7542], ["Pd", "1a", 0.8972, 0, 0.3835], ["Pd", "1b", 0.1876, 0.5, 0.2541], ["Pd", "1b", 0.6785, 0.5, 0.878], ["As", "1a", 0.3097, 0, 0.4376], ["As", "1a", 0.82, 0, 0.6978], ["As", "1b", 0.2651, 0.5, 0.9338], ["As", "1b", 0.7772, 0.5, 0.1936]], "relaxed_in": "r²SCAN", "starting_structure": "a calculated one from the Open Quantum Materials Database"}, "values": {"sites": {"Ti1": {"Vzz_1e21_V_per_m2": -2.11, "asymmetry": 0.02, "isotope": "49Ti", "quadrupole_coupling_size_MHz": 12.6, "highest_NQR_line_MHz": 2.7}, "Ti2": {"Vzz_1e21_V_per_m2": -1.51, "asymmetry": 0.02, "isotope": "49Ti", "quadrupole_coupling_size_MHz": 9.01, "highest_NQR_line_MHz": 1.93}, "Ti3": {"Vzz_1e21_V_per_m2": 2.19, "asymmetry": 0.79, "isotope": "49Ti", "quadrupole_coupling_size_MHz": 13.1, "highest_NQR_line_MHz": 2.61}, "Pd1": {"Vzz_1e21_V_per_m2": null}, "Pd2": {"Vzz_1e21_V_per_m2": null}, "Pd3": {"Vzz_1e21_V_per_m2": null}, "Pd4": {"Vzz_1e21_V_per_m2": null}, "As1": {"Vzz_1e21_V_per_m2": 3.71, "asymmetry": 0.07, "Vzz_axis": "towards a neighbouring Pd", "isotope": "75As", "quadrupole_coupling_size_MHz": 27.9, "highest_NQR_line_MHz": 13.9}, "As2": {"Vzz_1e21_V_per_m2": -13.4, "asymmetry": 0.7, "Vzz_axis": "towards a neighbouring Ti", "isotope": "75As", "quadrupole_coupling_size_MHz": 101, "highest_NQR_line_MHz": 54.4}, "As3": {"Vzz_1e21_V_per_m2": 8.49, "asymmetry": 0.36, "Vzz_axis": "towards a neighbouring Pd", "isotope": "75As", "quadrupole_coupling_size_MHz": 63.9, "highest_NQR_line_MHz": 32.6}, "As4": {"Vzz_1e21_V_per_m2": 3.97, "asymmetry": 0.13, "Vzz_axis": "at 27° to its shortest bond (to Pd)", "isotope": "75As", "quadrupole_coupling_size_MHz": 29.9, "highest_NQR_line_MHz": 15.0}}}, "ground_state": {"method": "r²SCAN", "program": "dft", "energy_above_hull_meV_per_atom": 2, "magnetic_order": "none"}, "notes_on_the_results": {"notes": ["In 10²¹ V/m², Vzz comes out as −3.01 (asymmetry 0.43) at Pd1, −3.35 (asymmetry 0.23) at Pd2, −0.97 (asymmetry 0.98) at Pd3 and +2.37 (asymmetry 0.58) at Pd4. That isn't given as a value, since it's what is left of large parts that cancel, on which our codes have disagreed.", "By Löwdin's projections, As2's p orbital along the axis of Vzz holds 1.34 electrons, and the two across it 1.20 each on average; As3's p orbital along the axis of Vzz holds 1.22 electrons, and the two across it 1.31 each on average; As4's p orbital along the axis of Vzz holds 1.29 electrons, and the two across it 1.32 each on average. These counts move charge from anions to cations, so they compare only between sites with like neighbours, and to about 0.03 electron. In our tests an imbalance of under 0.2 electron followed the gradient poorly.", "At Ti1, Ti2 and Ti3, a coarser mesh of k-points may change the gradient by up to a quarter, or by 0.04 × 10²¹ V/m² where it is small.", "Where the asymmetry is near 1, Vzz's sign and axis say little."]}, "run_times": {"this_property": ["r²SCAN single point with electric field gradients, 2 runs (11 atoms): 19 s (480 k-points) and 42 s (1,008 k-points) on 16 vCPUs (AMD EPYC).", "r²SCAN single point (11 atoms, 480 k-points): 36 s on 16 vCPUs (AMD EPYC).", "Together these used 26 vCPU-minutes."]}}